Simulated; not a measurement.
{"formula": "Ti6Fe5Cu", "space_group": "Immm", "property": "relaxed structure and formation energy", "method": {"name": "r²SCAN", "program": "dft", "known_error": "On magnetic metals in our tests, it missed measured formation enthalpies by 0.08 eV per atom and volumes by 2% on average. Its competing phases and elements may have used any of our builds. Put on one zero, their energies agreed within 0.13 meV per atom in nine of ten, but about one magnetic run in fifty ended in another state."}, "notes": ["A learned potential took the relaxation's first steps, and DFT finished it. No distortion of lower symmetry was looked for, except any that an order of spins or orbitals brings, so the crystal may be unstable against one.", "The hull is built from a list of measured and predicted phases of these elements, in the same method. Most of those were relaxed by a learned potential and then loosely by DFT, which in a few left the potential's cell as it was.", "In our tests the cohesive energies of 22 transition metals missed by 0.4 eV per atom on average, and a compound carries its elements' errors in proportion.", "The states at the Fermi level are averaged over about 0.1 eV.", "A label such as Ti1 counts that element's sites, in the structure's order.", "The formation energy is relative to ω-Ti (lower in r²SCAN than its usual form), ferromagnetic bcc Fe and fcc Cu.", "Our list of phases has no other structure of this formula, so none was compared.", "r²SCAN puts the magnetic metals Cr, Fe and Co too low in energy beside many of their compounds, so one that has been made can seem unstable, most of all where that element is among its competing phases. In our tests, the formation energies of CoSb, Co₂P, Zr₂Co, HfCo₂, FeGe, FeSi and Cr₃Si lay about 0.1 to 0.2 eV per atom above measured ones, but those of Pt's alloys with Cr or Fe (CrPt₃, FePt, FePt₃ and Fe₃Pt) lay about as far below.", "r²SCAN can give a metal moments that are too large, or that the real one lacks, and can choose the wrong order."], "values": {"formation_energy_eV_per_atom": -0.184, "energy_above_hull_meV_per_atom": 30, "cohesive_energy_eV_per_atom": 4.79, "band_gap_eV": 0.0, "states_at_fermi_level_per_eV_per_atom": 0.75, "unenhanced_sommerfeld_coefficient_mJ_per_K2_per_mol_of_atoms": 1.77, "density_g_per_cm3": 6.45, "volume_Å3_per_atom": 13.52, "magnetic_order": "ferrimagnetic", "kind_of_order_is_decided_in_this_method": true, "net_moment_μB_per_formula_unit": 1.58, "dimensions_of_bonding": 3, "is_polar": false, "nearest_neighbours_Å": {"Ti–Fe": 2.57, "Ti–Cu": 2.63}, "neighbours": {"Ti1": "6 Fe (4 at 2.57 and 2 at 2.61 Å), 2 Cu at 2.63 Å and 6 Ti (1 at 2.90, 4 at 3.03 and 1 at 3.10 Å)", "Ti2": "7 Fe at 2.58 to 2.62 Å, 1 Cu at 2.64 Å and 6 Ti (3 at 2.96, 2 at 3.03 and 1 at 3.04 Å)", "Fe1": "8 Ti (4 at 2.57 and 4 at 2.62 Å), 4 Fe at 3.00 Å and 2 Cu at 3.00 Å", "Fe2": "8 Ti (2 at 2.57 and 6 at 2.59 Å) and 6 Fe (4 at 3.00 and 2 at 3.02 Å)", "Fe3": "8 Ti (2 at 2.58 and 6 at 2.61 Å), 2 Cu at 2.98 Å and 4 Fe (2 at 3.00 and 2 at 3.02 Å)", "Cu": "8 Ti (4 at 2.63 and 4 at 2.64 Å) and 6 Fe (4 at 2.98 and 2 at 3.00 Å)"}, "lowest_mixture_of_other_formulas": [{"formula": "TiFe", "space_group": "Pm-3m", "share_of_atoms": 0.833, "formation_energy_eV_per_atom": -0.228, "structure_is_from": "the Materials Project"}, {"formula": "TiCu", "space_group": "P4/nmm", "share_of_atoms": 0.167, "formation_energy_eV_per_atom": -0.143, "structure_is_from": "the Materials Project"}], "energy_above_that_mixture_meV_per_atom": 30}, "structure": {"cell": {"a": 4.244, "b": 5.999, "c": 12.742}, "sites": [["Ti", "4g", 0, 0.242, 0], ["Ti", "8l", 0, 0.2532, 0.3307], ["Fe", "2b", 0, 0.5, 0.5], ["Fe", "4i", 0, 0, 0.1663], ["Fe", "4j", 0.5, 0, 0.3353], ["Cu", "2c", 0.5, 0.5, 0]], "relaxed_in": "r²SCAN", "before_relaxation": {"source": "a calculated one from the Alexandria database", "space_group": "Immm", "cell": {"a": 4.22, "b": 5.907, "c": 12.656}, "sites": [["Ti", "4g", 0, 0.245, 0], ["Ti", "8l", 0, 0.2516, 0.3311], ["Fe", "2b", 0, 0.5, 0.5], ["Fe", "4i", 0, 0, 0.1664], ["Fe", "4j", 0.5, 0, 0.3325], ["Cu", "2c", 0.5, 0.5, 0]]}}, "run_times": {"relaxation_and_ground_state": ["The learned potential PET-OMat, first guess at the structure, which DFT may not use (12 atoms): 12 s on 4 vCPUs (AMD EPYC).", "r²SCAN single point, 2 runs (12 atoms, spin-polarised): 47 s (200 k-points, light settings) and 60 s (64 k-points) on 4 vCPUs (AMD EPYC).", "r²SCAN single point, 2 runs (24 atoms, 96 k-points, spin-polarised, light settings): 15 to 18 min each on 16 vCPUs (AMD EPYC).", "r²SCAN relaxation, 4 runs: from 13 s (12 atoms, 240 k-points, 6 steps) to 63 s (24 atoms, 120 k-points, spin-polarised, 8 steps) on 16 vCPUs (AMD EPYC), summing to 2.5 min.", "r²SCAN single point, 42 runs (12 atoms): from 12 s (192 k-points, light settings) to 68 s (192 k-points, spin-polarised, light settings) on 4 vCPUs (AMD EPYC), summing to 29 min.", "r²SCAN single point, 39 runs (spin-polarised): from 19 s (12 atoms, 192 k-points, light settings) to 1.9 min (24 atoms, 288 k-points) on 16 vCPUs (AMD EPYC), summing to 18 min.", "r²SCAN single point with band energies (12 atoms, 540 k-points, bands at 210 k-points, spin-polarised): 33 s on 16 vCPUs (AMD EPYC).", "Together these used 17 vCPU-hours."]}}